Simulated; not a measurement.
{"formula": "CrNi6Ir", "space_group": "I4/mmm", "property": "plasma frequency and Fermi velocity", "method": {"name": "r²SCAN", "program": "The DFT code and BoltzTraP2 26.3.1", "known_error": "In our tests on 28 metals, its plasma frequencies missed the measured ones by 13% in the median and were mostly too high, most of all in the magnets Fe and FeSn, at 1.7 and 2.6 times the measured."}, "notes": ["BoltzTraP2 interpolated the bands from 3738 irreducible k-points. The sums over the Fermi surface are at 300 K, without spin–orbit coupling. The plasma frequency is Drude's, unscreened. All electrons are taken to have one mean free path λ, which isn't calculated. Correlations that make electrons heavier are left out.", "These are the figures of the magnetic order that is given, and can change much with that order.", "The remaining notes are on the crystal's structure and ground state.", "r²SCAN puts the magnetic metals Cr, Fe and Co too low in energy beside many of their compounds, so one that has been made can seem unstable, most of all where that element is among its competing phases.", "r²SCAN can give a metal moments that are too large, or that the real one lacks, and can choose the wrong order."], "values": {"plasma_frequency_eV": 4.34, "rms_fermi_velocity_1e5_m_per_s": 2.47, "resistivity_times_mean_free_path_1e-16_ohm_m2": 7.68, "lowest_plasma_frequency_eV": 4.17, "highest_plasma_frequency_eV": 4.42, "resistivity_times_mean_free_path_along_best_axis_1e-16_ohm_m2": 7.4, "resistivity_times_mean_free_path_along_worst_axis_1e-16_ohm_m2": 8.32, "spin_polarisation_of_current_percent": -41}, "structure": {"cell": {"a": 3.582, "c": 14.082}, "sites": [["Cr", "2a", 0, 0, 0], ["Ni", "4e", 0, 0, 0.2496], ["Ni", "8g", 0, 0.5, 0.1303], ["Ir", "2b", 0, 0, 0.5]], "relaxed_in": "r²SCAN", "starting_structure": "a calculated one from the Alexandria database"}, "ground_state": {"method": "r²SCAN", "program": "dft", "energy_above_hull_meV_per_atom": 57, "magnetic_order": "ferrimagnetic"}, "notes_on_the_results": {"notes": ["The plasma frequency is 4.42 eV in the ab plane and 4.17 along c, with a root mean square of 4.34.", "The resistivity times λ is 7.40 × 10⁻¹⁶ Ω m² in the ab plane and 8.32 along c, with a harmonic mean of 7.68.", "The mean plasma frequency is 2.36 eV for the majority spin and 3.64 eV for the minority spin, which add in squares. In these sums the two spins have 0.15 and 1.18 states per eV and atom, with root-mean-square velocities of 4.00 and 2.20 × 10⁵ m/s. With one relaxation time, the current's spin polarisation is 41%, in favour of the minority spin."]}, "run_times": {"this_property": ["r²SCAN single point with band energies, 19 runs (8 atoms, 1,125 k-points, spin-polarised): from 8 s (bands at 87 k-points) to 26 s (bands at 320 k-points) on 16 vCPUs, summing to 6.3 min.", "BoltzTraP2, band interpolation and Boltzmann transport, 4 runs (8 atoms): from 8 s (21 bands, 87 irreducible k-points) to 20 s (21 bands, 1,368 irreducible k-points) on 4 vCPUs (AMD EPYC), summing to 49 s.", "BoltzTraP2, band interpolation and Boltzmann transport (8 atoms, 21 bands, 3,738 irreducible k-points): 81 s on 32 vCPUs (Intel Xeon).", "Together these used 2.5 vCPU-hours."]}}